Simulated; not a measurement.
{"formula": "Na3Ca2TaS6", "space_group": "C2/m", "property": "orbital make-up of the electronic states", "method": {"name": "r²SCAN, with Löwdin's projections of the states", "program": "our DFT code", "known_error": "In our tests on 61 crystals, our DFT code and VASP agreed within 0.05 eV on a centre and 1 point on a share nine times in ten, but another choice of orbitals often changes a share by 10 to 60% of itself, and typically moves a centre by 0.1 eV, or by 0.3 for an early metal's d and 0.7 for a metal's p."}, "notes": ["Our DFT code projects the states on free atoms' orbitals, made orthogonal by Löwdin's method, and our own script averages over energy, so counts and shares are approximate.", "A shell's centre is the mean energy of the middle 80% of its filled states, over all its element's atoms, and its marks are the means around their 10% and 90% points. Its count includes its share of the bonds, so a formally empty shell has one too.", "Energies are from the valence-band top, and states are counted down to −17 eV. A shell may have gaps between its marks, so its centre is a mean and needn't be a level. Weight in a distant band can pull a mark far out, and the centre too.", "The shares of the highest filled and the lowest empty state are means over any states that are degenerate with them. Those within 0.3 eV can differ, since a flatter band nearby can outweigh that state.", "The rest of the states lies in shells that aren't named, such as most elements' outer s, or in no orbital, as between the atoms. Most metals' empty p shells aren't projected on, so their neighbours' counts and shares take in part of that weight.", "The empty d shell of Ca is projected on for the shares, and not for the counts.", "The d shell of Ca is wide enough to take in part of the neighbours' states, so its weight in the filled states can be too high.", "These states are calculated without spin–orbit coupling, which would split Ta 5d.", "The remaining notes are on the crystal's structure and ground state.", "The gap in r²SCAN is typically 20 to 30% too narrow, by our tests."], "structure": {"cell": {"a": 6.781, "b": 11.745, "c": 6.913, "beta": 109.35}, "sites": [["Na", "2a", 0, 0, 0], ["Na", "4g", 0, 0.3312, 0], ["Ca", "4h", 0, 0.1667, 0.5], ["Ta", "2d", 0, 0.5, 0.5], ["S", "4i", 0.2764, 0, 0.7192], ["S", "8j", 0.2241, 0.3504, 0.7232]], "relaxed_in": "r²SCAN", "starting_structure": "a calculated one from the Alexandria database"}, "values": {"filled_shells": {"Ta 5d": {"electrons_per_atom": 3.4, "centre_eV": null, "lower_mark_eV": null, "upper_mark_eV": -2.2}, "S 3p": {"electrons_per_atom": 5.1, "centre_eV": -1.7, "lower_mark_eV": -3.3, "upper_mark_eV": -0.5}}, "shares_within_0.3_eV_of_the_valence_band_top_percent": {"S 3p": 96, "Ca 3d": 1, "Ta 5d": 1, "the rest": 2}, "shares_within_0.3_eV_of_the_conduction_band_bottom_percent": {"Ta 5d": 68, "S 3p": 17, "Ca 3d": 4, "the rest": 11}, "shares_of_the_highest_filled_state_percent": {"S 3p": 98, "Ca 3d": 1, "the rest": 1}, "shares_of_the_lowest_empty_state_percent": {"Ta 5d": 69, "S 3p": 12, "Ca 3d": 6, "the rest": 13}}, "ground_state": {"method": "r²SCAN", "program": "our DFT code", "energy_above_hull_meV_per_atom": 17, "magnetic_order": "none"}, "notes_on_the_results": {"notes": ["Part of Ta 5d lies far down, among the s bands, which pull its lower mark down to −9.4 eV, and can pull its centre too, which comes out at −3.35 eV, so neither is given as a value."]}, "run_times": {"this_property": ["Our DFT code, r²SCAN single point with density of states, 2 runs (12 atoms, 100 k-points, 900-point k-mesh for the density of states): 35 to 37 s each on 16 vCPUs (Intel Xeon).", "Of these, the runs added for the analysis of the shells (methods run: r²SCAN) used 9.9 vCPU-minutes.", "Of these, the runs added for the analysis of the band edges (methods run: r²SCAN) used 9.3 vCPU-minutes.", "A calculation may also rest on runs that weren't added for it."]}}